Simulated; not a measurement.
{"formula": "Cu3P2S8", "space_group": "P-3m1", "property": "relaxed structure and formation energy", "method": {"name": "r²SCAN+rVV10", "program": "dft"}, "notes": ["The hull is built from a list of measured and predicted phases of these elements, in the same method. Most of those were relaxed by a learned potential and then loosely by DFT, which in a few left the potential's cell as it was.", "In our tests the cohesive energies of 22 transition metals missed by 0.4 eV per atom on average, and a compound carries its elements' errors in proportion.", "A label such as S1 counts that element's sites, in the structure's order.", "The formation energy is relative to fcc Cu, black P (measured enthalpies usually start from red P or else from white P, which lies higher) and orthorhombic S₈.", "Our list of phases has no other structure of this formula, so none was compared.", "r²SCAN+rVV10 can give a metal moments that are too large, or that the real one lacks, and can choose the wrong order."], "caution": "Some of these results are doubtful; see the notes after them.", "values": {"formation_energy_eV_per_atom": -0.228, "energy_above_hull_meV_per_atom": 64, "cohesive_energy_eV_per_atom": 3.62, "band_gap_eV": 0.0, "states_at_fermi_level_per_eV_per_atom": 0.04, "unenhanced_sommerfeld_coefficient_mJ_per_K2_per_mol_of_atoms": 0.09, "density_g_per_cm3": 3.11, "volume_Å3_per_atom": 20.92, "magnetic_order": "ferromagnetic", "kind_of_order_is_decided_in_this_method": false, "net_moment_μB_per_formula_unit": 3.0, "dimensions_of_bonding": 3, "is_polar": false, "nearest_neighbours_Å": {"P–S": 1.97, "Cu–S": 2.36}, "neighbours": {"Cu": "6 S (4 at 2.36 and 2 at 2.75 Å) [CuS₆ octahedron, uneven bonds, angles 86 to 94°]", "P": "4 S (1 at 1.97 and 3 at 2.08 Å)", "S1": "1 P at 1.97 Å and 3 Cu at 2.75 Å", "S2": "1 P at 2.08 Å and 2 Cu at 2.36 Å"}, "shortest_distances_of_other_pairs_Å": {"Cu–P": 3.02, "Cu–Cu": 3.65}, "lowest_mixture_of_other_formulas": [{"formula": "Cu3PS4", "space_group": "Pmn2_1", "share_of_atoms": 0.615, "formation_energy_eV_per_atom": -0.376, "structure_is_from": "the Materials Project"}, {"formula": "P2S7", "space_group": "P-1", "share_of_atoms": 0.346, "formation_energy_eV_per_atom": -0.174, "structure_is_from": "the Materials Project"}, {"formula": "S", "share_of_atoms": 0.038}], "energy_above_that_mixture_meV_per_atom": 64}, "structure": {"cell": {"a": 7.296, "c": 5.901}, "sites": [["Cu", "3e", 0.5, 0, 0], ["P", "2d", "1/3", "2/3", 0.367], ["S", "2d", "1/3", "2/3", 0.7001], ["S", "6i", 0.1855, 0.8145, 0.2136]], "relaxed_in": "r²SCAN+rVV10", "before_relaxation": {"source": "a calculated one from the Open Quantum Materials Database", "space_group": "P-3m1", "cell": {"a": 7.266, "c": 6.676}, "sites": [["Cu", "3e", 0.5, 0, 0], ["P", "2d", "1/3", "2/3", 0.3314], ["S", "2d", "1/3", "2/3", 0.6226], ["S", "6i", 0.1865, 0.8135, 0.1813]]}}, "notes_on_the_results": {"notes": ["DFT reaches this structure both by itself and after a learned potential has taken the relaxation's first steps. No distortion of lower symmetry was looked for, except any that an order of spins or orbitals brings, so the crystal may be unstable against one.", "The states at the Fermi level are averaged over about 0.1 eV. Its bands overlap so little that this average may be what gives it most of them, so they and the Sommerfeld coefficient are only rough.", "The crystal's relaxation moved far from the starting structure.", "Through its 6 S, Cu shares edges with 4 Cu and 2 P, and corners with 2 P. Through its 4 S, P shares edges with 3 Cu, and corners with 3 Cu.", "The crystal's strongest bonds, judged by their lengths, formed layers before its relaxation, and now form a three-dimensional network. A bond that joins them, Cu–S, has shortened from 3.28 to 2.75 Å.", "The magnetic order is undecided, since the lowest states are too close to rank with confidence.", "The gap depends on the order: in r²SCAN+rVV10 and on the same k-points, another state, with opposed spins and no net moment, has a gap of 0.27 eV.", "Any gap is under 0.05 eV, as the valence and conduction bands touch or nearly do. They are at most 0.04 eV apart.", "Its bands, in r²SCAN+rVV10, touch or overlap only slightly, and that functional can close a real gap."], "on_the_method": {"known_error": "On compounds with a large volume per atom in our tests, it missed measured formation enthalpies by 0.06 eV per atom and volumes by 1.7% on average. Its competing phases and elements may have used any of our builds. Put on one zero, their energies agreed within 0.13 meV per atom in nine of ten, but about one magnetic run in fifty ended in another state."}}, "run_times": {"relaxation_and_ground_state": ["The learned potential PET-MAD, first guess at the structure, which DFT may not use (13 atoms): 16 s on 4 vCPUs (AMD EPYC).", "r²SCAN+rVV10 single point, 3 runs (13 atoms): from 9 s (150 k-points, light settings) to 13 s (48 k-points, spin-polarised) on 4 vCPUs (AMD EPYC), summing to 34 s.", "r²SCAN+rVV10 single point, 18 runs (spin-polarised): from 8 s (13 atoms, 150 k-points, light settings) to 1.8 min (26 atoms, 240 k-points) on 16 vCPUs, summing to 6.1 min.", "r²SCAN+rVV10 relaxation, 3 runs (13 atoms, spin-polarised): from 9 s (80 k-points, 2 steps) to 25 s (150 k-points, 8 steps) on 16 vCPUs (AMD EPYC), summing to 49 s.", "r²SCAN+rVV10 single point with band energies, 5 runs (13 atoms, 480 k-points, spin-polarised): from 16 s (bands at 12 k-points) to 28 s (bands at 115 k-points) on 16 vCPUs (AMD EPYC), summing to 97 s.", "Together these used 2.3 vCPU-hours."]}}